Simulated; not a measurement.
{"formula": "YbReSi2O7", "space_group": "C2", "property": "refractive index and optical absorption", "method": {"name": "r²SCAN by independent particles, moved to HSE06's gap, without excitons, local fields, phonons or spin–orbit coupling", "program": "dft", "known_error": "In our test on PbTe, whose gap spin–orbit coupling nearly closes, this method falsely made it a solar cell of 28% efficiency."}, "notes": ["Spin–orbit coupling, which is left out, splits a partly filled f shell, and may change the gap and this spectrum markedly.", "The onsets share the error of HSE06's gap. In our one test on a magnet of a 4d or 5d metal HSE06's gap was about 2 eV wider than the measured one, and in 44 magnetic insulators of 3d metals it missed by 0.7 eV on average.", "The remaining notes are on the crystal's structure and ground state.", "r²SCAN binds trivalent Yb too weakly, by about 0.6 eV for each Yb atom beyond its usual error, and divalent YbCl₂ by 0.4, in our tests against measurement. It also puts Yb's filled 4f levels too high, which narrows the gap of a compound of divalent Yb or closes it.", "The ground state's two gaps alone don't show whether spin–orbit coupling has inverted the bands.", "Beside the open 4f shell of trivalent Ce, Eu or Yb, the gap in r²SCAN usually opens at the 4f levels, and was 4 to 8 times too narrow in our tests on five oxides.", "With spin–orbit coupling a gap in r²SCAN is usually too narrow, unless the bands are inverted, so it needn't be nearer the real one than the gap without.", "The magnetic orders were compared without spin–orbit coupling, which is strong on Re, and can change which is lowest.", "r²SCAN can choose the wrong magnetic order, or give one to a crystal that really has none."], "caution": "Some of these results are doubtful; see the notes after them.", "structure": {"cell": {"a": 6.786, "b": 8.448, "c": 4.647, "beta": 100.6}, "sites": [["Yb", "2a", 0, 0, 0], ["Re", "2a", 0, 0.6189, 0], ["Si", "4c", 0.2118, 0.2872, 0.4167], ["O", "2b", 0, 0.2245, 0.5], ["O", "4c", 0.1285, 0.7961, 0.2778], ["O", "4c", 0.1924, 0.4522, 0.2381], ["O", "4c", 0.2325, 0.6428, 0.7872]], "relaxed_in": "r²SCAN", "starting_structure": "a calculated one from the Open Quantum Materials Database"}, "values": {"refractive_index_at_long_wavelengths": 2.54, "electronic_permittivity": 6.45, "refractive_index_at_589_nm": 1.69, "refractive_index_at_589_nm_by_polarisation": {"along b": 1.22, "at 9° from a": 1.77, "nearly perpendicular to the ab plane": 1.99}, "birefringence_at_long_wavelengths": 1.425, "birefringence_at_589_nm": 0.77, "abbe_number": null, "onset_of_direct_absorption_at_1_per_μm_eV": 0.87, "onset_above_band_gap_eV": 0.04, "onset_of_direct_absorption_at_10_per_μm_eV": 0.87, "direct_absorption_at_589_nm_per_μm": 1.4, "efficiency_of_an_ideal_solar_cell_0.5_μm_thick_by_direct_absorption_percent": 22.1}, "ground_state": {"method": "r²SCAN", "program": "dft", "energy_above_hull_meV_per_atom": 153, "magnetic_order": "antiferromagnetic"}, "notes_on_the_results": {"notes": ["Spin–orbit coupling takes much of r²SCAN's gap, so this spectrum, which lacks it, may be far from the real one.", "Every transition is moved up by 0.55 eV, which makes the least direct gap 0.87 eV, as in HSE06. The band gap in HSE06 is 0.84 eV, and without phonons nothing is absorbed between the two.", "The transition across r²SCAN's least direct gap is weak: its Kane energy 2|p|²/m is 0.04 eV, as a mean over polarisations. No transition at that point up to 3.0 eV higher has a mean Kane energy of 1 eV. But absorption is strong just above that gap, so the transition across the least direct gap doesn't describe the edge.", "Some polarisation reaches 1 per μm at 0.87 eV, and at 1.45 eV all of them do, a spread of 0.58 eV. The first polarisation lies along b and the last perpendicular to the ab plane, 90° apart.", "Up to 8 eV, the mean ε₂, smoothed by 0.1 eV, has peaks of 12 at 0.9 eV, 0.46 at 3.1 eV and 2.2 at 5.9 eV.", "Light of 589 nm lies above the direct gap, so the index there is the real part of a complex one, which we haven't tested and which can change fast with the wavelength. The mean index rises by 0.1700 from 656 to 486 nm, for an Abbe number of 4.0, which doesn't count, since the crystal absorbs at or near those wavelengths.", "Sunlight (AM1.5G) offers 52.6 mA/cm² above the band gap of 0.84 eV, of which a film 500 nm thick on a mirror, with no reflection at its front, absorbs 43.8. With only the radiative loss of a perfect absorber with that gap, a film's efficiency would be 22.1%. That is as uncertain as the absorption near the edge.", "The shift exceeds the gap that it corrects, so the strength of the absorption near the edge is uncertain. Where that absorption is strong, the index is uncertain too, even at long wavelengths. In a magnet one shift for all transitions is crude, and those within an ion's own shell, which colour many such crystals, are missing. If p, d or f levels of Re form a band edge, spin–orbit coupling mixes them, which can brighten a weak or forbidden transition, though not one that parity forbids, and can shrink the spread between polarisations. r²SCAN misplaces the f levels of Yb, so the transitions from or to them are unreliable.", "HSE06 can hold up moments and open a false gap in a compound of a 4d or 5d metal that is really a metal, as many ruthenates and molybdates are."]}, "run_times": {"this_property": ["HSE06 single point with band energies, 3 runs (22 atoms, 30 k-points, bands at 5 k-points, spin-polarised): 14 to 28 min each on 16 vCPUs, summing to 60 min.", "PBEsol+U single point, 6 runs (22 atoms, 12 k-points, spin-polarised): 28 to 49 s each on 4 vCPUs (Intel Xeon), summing to 4.0 min.", "PBEsol+U search for the lowest filling of the orbitals (22 atoms, 12 k-points, spin-polarised, light settings): 3.4 min on 4 vCPUs (Intel Xeon).", "r²SCAN single point with independent-particle optics, 2 runs (22 atoms, 180 k-points, spin-polarised): 42 s (1 k-point for the optics, 46 empty bands) and 27 min (80 empty bands, k·p interpolation between the k-points) on 16 vCPUs.", "Together these used 24 vCPU-hours."]}}